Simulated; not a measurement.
{"formula": "ZrS2", "space_group": "P-3m1", "property": "an insulator's onset of absorption, refractive index and limiting solar efficiency", "method": {"name": "an absorption spectrum, starting from the crystal as relaxed in r²SCAN+rVV10", "program": "dft", "settings": {"gap": "own", "wavelength": 589, "thickness": 500}, "run_in": "r²SCAN+rVV10", "by_quantity": ["optical gap: r²SCAN+rVV10 with independent particles and r²SCAN+rVV10's gap, where absorption reaches 1 per μm; by direct transitions alone, 0.76 eV above the indirect gap", "birefringence: r²SCAN+rVV10 with independent particles and r²SCAN+rVV10's gap, at long wavelengths; in size", "electronic permittivity: r²SCAN+rVV10 with independent particles and r²SCAN+rVV10's gap; a mean over directions", "refractive index: r²SCAN+rVV10 with independent particles and r²SCAN+rVV10's gap, at long wavelengths; a mean over directions"], "in_general": "Direct transitions are summed as independent particles, usually on r²SCAN's bands, and all are moved by one shift, to the chosen method's least direct gap. Excitons, local fields, phonons and spin–orbit coupling are left out. Abbe numbers are typically a quarter too high, and absorption near the edge is often only half the measured. The DFT code gives the shifted dielectric function and the gap's transitions, from few k-points, since it interpolates by k·p theory. Our own scripts work out the absorption, indices, Kane energy and a film's limiting efficiency under NREL's ASTM G173 spectrum."}, "notes": ["Local fields would lower the index and the absorption most for light polarised perpendicular to its layers."], "values": {"photon_energy_at_which_absorption_reaches_1_per_μm_in_eV": "1.92 (by direct transitions alone, 0.76 eV above the indirect gap)", "height_of_the_onset_of_absorption_above_the_band_gap_in_eV": 0.76, "Kane_energy_of_the_transition_across_the_least_direct_gap_in_eV": 0.15, "spread_of_the_onset_of_absorption_between_polarisations_in_eV": 0.02, "absorption_coefficient_at_589_nm_in_per_μm": 18.87, "limiting_solar_efficiency_of_a_film_500_nm_thick_in_%": 13.1, "refractive_index_at_589_nm": 4.15, "refractive_index_at_589_nm_if_that_lies_below_the_direct_gap": null, "long-wave_refractive_index_by_independent_particles": 3.02, "electronic_permittivity_by_independent_particles": 9.11, "birefringence_at_589_nm": 1.084, "birefringence_at_589_nm_if_that_lies_below_the_direct_gap": null, "long-wave_birefringence_by_independent_particles": 0.442, "Abbe_number": null}, "structure": {"cell": {"a": 3.674, "c": 5.86}, "sites": [["Zr", "1a", 0, 0, 0], ["S", "2d", "1/3", "2/3", 0.2462]], "relaxed_in": "r²SCAN+rVV10", "starting_structure": "a calculated one from the Materials Project"}, "notes_on_the_results": {"notes": ["Optical spectrum by independent particles, in the DFT code with r²SCAN+rVV10, without excitons, local fields, phonons or spin–orbit coupling. The least direct gap is the same as in r²SCAN+rVV10, 1.80 eV. The band gap in r²SCAN+rVV10 is 1.16 eV, and without phonons nothing is absorbed between the two.", "The transition across r²SCAN+rVV10's least direct gap, at Γ, is weak: its Kane energy 2|p|²/m is 0.15 eV, as a mean over polarisations (0.22 across c and 0.00 along c). That is summed over the 2 transitions within about 0.03 eV of the lowest. The first one at that point whose mean Kane energy is 1 eV or more lies 0.19 eV higher.", "Averaged over polarisations, absorption reaches 1 per μm (10⁴ cm⁻¹) at 1.92 eV, which is 0.76 eV above the band gap of 1.16 eV, and 10 per μm at 2.02 eV. At 589 nm (2.10 eV) it is 19 per μm.", "The polarisations' onsets lie close together: their spread, from where one reaches 1 per μm to where all do, is 0.02 eV.", "Up to 9 eV, the mean ε₂ has peaks of 15 at 2.8 eV and 11 at 5.8 eV.", "With the ions held, the mean permittivity is 9.11 in the static limit, for a long-wave index of 3.02 and a birefringence of 0.442. At 589 nm the mean refractive index is 4.15 (4.48 across c and 3.40 along c), with a birefringence of 1.084. That photon's energy lies above the direct gap, so the index there is the real part of a complex one, and can change fast with the wavelength. The mean index rises by 0.1010 from 656 to 486 nm, for an Abbe number of 31.0, which doesn't count, since the crystal absorbs at or near those wavelengths.", "Sunlight (AM1.5G) offers 41.9 mA/cm² above the band gap of 1.16 eV, of which a film 500 nm thick on a mirror, with no reflection at its front, absorbs 16.9 by direct transitions. With only the radiative loss of a perfect absorber with that gap, the film's efficiency would be 13.1%."]}, "run_times": {"this_calculation": ["r²SCAN+rVV10 single point with independent-particle optics, 2 runs (3 atoms, 288 k-points): 9 s (1 k-point for the optics, 11 empty bands) and 22 s (19 empty bands) on 4 vCPUs (Intel Xeon)."]}}